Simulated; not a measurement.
{"formula": "Nd2Pt2O7", "space_group": "Fd-3m", "property": "relaxed structure and formation energy", "method": {"name": "r²SCAN", "program": "our DFT code", "known_error": "On compounds of trivalent lanthanides with 4f in the core in our tests, it missed measured volumes by 1.5% and five formation enthalpies by 0.1 eV per atom on average. Its competing phases and elements may have used one too. Put on one zero, their energies agreed within 0.13 meV per atom in nine of ten, but about one magnetic run in fifty ended in another state."}, "notes": ["A learned potential took the relaxation's first steps, and DFT finished it. No distortion of lower symmetry was looked for, except any that an order of spins or orbitals brings, so the crystal may be unstable against one.", "The values with spin–orbit coupling rest on a further run, with no atom moved. All the others leave it out.", "The hull is built from a list of measured and predicted phases of these elements, in the same method. Most of those were relaxed by a learned potential and then loosely by DFT, which in a few left the potential's cell as it was.", "A label such as O1 counts that element's sites, in the structure's order.", "The formation energy is relative to double hcp Nd, fcc Pt and O₂ molecules.", "Our list of phases has no other structure of this formula, so none was compared.", "Nd is calculated as trivalent, with its 4f electrons held in the core, so their moment and levels are left out. Its PAW file is pslibrary's, regenerated with an added f projector that was set by agreement with VASP.", "Holding 4f in the core leaves false steps in formation energy from one lanthanide to the next. In our tests against measurement, and relative to La₂O₃, the sesquioxides in plain r²SCAN are bound too weakly by 0.4 eV for each Pr, 0.25 for Nd and 0.1 for Sm, and too strongly by up to 0.1 for Tb to Er and 0.2 for Tm. Gd's and Lu's, with 4f in the valence, are 0.15 and 0.2 too weak on that scale. The steps are smaller in alloys. The energy above the hull mostly cancels these steps. A frozen 4f shell overstates the lanthanides' contraction. In our r²SCAN tests against measured cells, insulators' volumes were typically 2% too large with Pr or Nd and 1 to 2% too small with Dy to Tm, against 0.5% too large with Y, La or Lu.", "In our tests on compounds of Rh, Ir, Pd, Pt or Au with oxygen or a halogen, the gap in r²SCAN was typically 30 to 50% narrower than HSE06's, which may itself be too wide.", "Its values with spin–orbit coupling are our DFT code's without it, plus the changes that VASP finds in r²SCAN, since our DFT code can't add it with our PAW files that hold 4f electrons in the core."], "values": {"formation_energy_eV_per_atom": -2.12, "energy_above_hull_meV_per_atom": 0, "band_gap_eV": 1.38, "gap_is_direct": false, "least_direct_gap_eV": 1.8, "density_g_per_cm3": 9.26, "volume_Å3_per_atom": 12.88, "magnetic_order_without_4f_moments": "none", "formation_energy_with_spin_orbit_eV_per_atom": -2.12, "band_gap_with_spin_orbit_eV": 1.31, "least_direct_gap_with_spin_orbit_eV": 1.51, "dimensions_of_bonding": 3, "is_polar": false, "nearest_neighbours_Å": {"Pt–O": 2.04, "Nd–O": 2.26}, "neighbours": {"Nd": "8 O (2 at 2.26 and 6 at 2.53 Å, the nearest two 180° apart)", "Pt": "6 O at 2.04 Å [PtO₆ octahedron, angles 82 to 98°]", "O1": "4 Nd at 2.26 Å", "O2": "2 Pt at 2.04 Å (129° apart) and 2 Nd at 2.53 Å"}, "shortest_distances_of_other_pairs_Å": {"Nd–Nd": 3.69, "Nd–Pt": 3.69, "Pt–Pt": 3.69}, "lowest_mixture_of_other_formulas": [{"formula": "Nd5Pt2O12", "space_group": "C2/m", "share_of_atoms": 0.648, "formation_energy_eV_per_atom": -2.677, "structure_is_from": "Alexandria"}, {"formula": "PtO2", "space_group": "Pnnm", "share_of_atoms": 0.273, "formation_energy_eV_per_atom": -0.625, "structure_is_from": "the Materials Project"}, {"formula": "NdPt2O4", "space_group": "I4_1/a", "share_of_atoms": 0.08, "formation_energy_eV_per_atom": -1.764, "structure_is_by_analogy": true}], "energy_above_that_mixture_meV_per_atom": -75}, "measured": ["Measured at an unlisted temperature: a = 10.404 Å (Zeitschrift für Kristallographie 212, 137, 1997; COD 8104164). The relaxed volume is 0.7% larger. In the measured cell, the relaxed fractional coordinates put every atom within 0.01 Å of its measured place.", "Measured: volume 12.80 Å³/atom (diffraction)."], "structure": {"origin_choice": 2, "cell": {"a": 10.428}, "sites": [["Nd", "16c", 0, 0, 0], ["Pt", "16d", 0.5, 0.5, 0.5], ["O", "8a", 0.125, 0.125, 0.125], ["O", "48f", 0.4161, 0.125, 0.125]], "relaxed_in": "r²SCAN", "before_relaxation": {"source": "a measured one from the Crystallography Open Database", "space_group": "Fd-3m", "origin_choice": 2, "cell": {"a": 10.404}, "sites": [["Nd", "16c", 0, 0, 0], ["Pt", "16d", 0.5, 0.5, 0.5], ["O", "8a", 0.125, 0.125, 0.125], ["O", "48f", 0.4169, 0.125, 0.125]]}}, "notes_on_the_results": {"notes": ["Through its 8 O, Nd shares edges with 6 Nd and 6 Pt. Through its 6 O, Pt shares edges with 6 Nd, and corners with 6 Pt (Pt–O–Pt 129°).", "The relaxed crystal is itself among the listed phases, one from the Materials Project, and the Materials Project or the COD lists a sample in its space group.", "No moments survive from a start with parallel spins.", "The band gap is indirect, from X to Γ. The least direct gap lies at Γ.", "In VASP's r²SCAN, the gap with spin–orbit coupling is 1.31 eV, against 1.38 eV without it."]}, "run_times": {"relaxation_and_ground_state": ["The learned potential PET-OMat, first guess at the structure, which DFT may not use (22 atoms): 9 s on 4 vCPUs (AMD EPYC).", "Our DFT code, r²SCAN single point, 2 runs (22 atoms): 5 s (3×3×3 k-mesh, spin-polarised) and 6 s (5×5×5 k-mesh) on 4 vCPUs.", "Our DFT code, r²SCAN relaxation (22 atoms, 3×3×3 k-mesh, 5 steps): 6 s on 4 vCPUs (AMD EPYC 9R45).", "Our DFT code, r²SCAN single point with band energies, 2 runs (22 atoms, 3×3×3 k-mesh): 4 s (bands at 5 k-points) and 10 s (bands at 21 k-points) on 4 vCPUs."]}}